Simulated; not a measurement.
{"formula": "BaAu2Al2", "space_group": "I4/mmm", "property": "optical response and colour of a metal", "method": {"name": "r²SCAN", "program": "dft", "known_error": "In our tests on 21 metals, its reflectance near 633 nm missed the measured one by 4 percentage points in the median, but by 19 to 28 in copper, TiN and AuAl₂, and in an earlier test by 38 in VN."}, "notes": ["The spectrum is that of independent particles, without local fields or spin–orbit coupling. The free electrons' damping isn't calculated, but taken as 0.1 eV. The transitions between bands are smeared by 0.1 eV, and their lifetimes, which would smooth peaks and dips, are left out.", "A reflectance is a flat surface's at normal incidence, and the colour is that of its mirror reflection in daylight. They and ε are means over polarisations. The film is free-standing and has that mean ε, and the sunlight is AM1.5G. The sphere is far smaller than the wavelength, and a value for a range is a mean over photon energy.", "r²SCAN puts the filled d bands of Au too high, so any transitions from them begin too low, in a true metal by some tenths of an eV.", "The lowest plasmon is taken as the first energy at which ε₁ rises through zero with an ε₂ under 2, or under 5 if that zero is sharp. The strongest peak of energy loss can lie far higher. Over 8 eV ε₁ often grazes zero, so the plasmon can be many eV wide, and another zero could have counted. Its energy hasn't been tested against measurement."], "caution": "The crystal's structure or ground state is in some doubt; see the notes after the results.", "structure": {"cell": {"a": 4.455, "c": 11.82}, "sites": [["Ba", "2a", 0, 0, 0], ["Au", "4e", 0, 0, 0.3618], ["Al", "4d", 0, 0.5, 0.25]], "relaxed_in": "r²SCAN", "starting_structure": "a calculated one from the Open Quantum Materials Database"}, "values": {"unscreened_plasma_energy_of_free_electrons_eV": 5.22, "least_unscreened_plasma_energy_over_polarisations_eV": 3.59, "polarisation_of_plasmon_and_onset": "across c", "lowest_plasmon_eV": 8.57, "interband_onset_eV": null, "reflectance_percent": {"450 nm": 63, "550 nm": 61, "633 nm": 62, "650 nm": 61}, "permittivity_at_633_nm": {"ε1": -5.1, "ε2": 25}, "interband_ε2": {"0.5 eV": 22, "0.75 eV": 14, "1 eV": 13, "1.25 eV": 19, "1.5 eV": 19, "2 eV": 24, "3 eV": 9.6, "5 eV": 5.1}, "plasmonic_quality_−ε1/ε2_at_633_nm": 0.2, "colour_CIELAB": {"L*": 82, "a*": 1, "b*": -1, "C*": 1}, "sunlight_absorbed_by_an_opaque_piece_percent": 38, "daylight_through_a_10_nm_film_percent": 22, "width_of_hyperbolic_range_eV": 0.0, "absorption_of_a_small_sphere_in_water_um2_per_um3": {"400 to 700 nm": 17, "700 to 1350 nm": 5.9}, "mean_interband_ε2_from_800_to_2500_nm": 17}, "ground_state": {"method": "r²SCAN", "program": "dft", "energy_above_hull_meV_per_atom": 24, "magnetic_order": "none"}, "notes_on_the_results": {"notes": ["The free electrons' plasma energy is 5.22 eV (5.9 across c and 3.6 along c). The plasmon is given for light polarised across c, where the crystal conducts best. That polarisation's ε₁ first rises through zero at 1.58 eV, but with an ε₂ of 19 that is too damped to count as a plasmon. The lowest zero that is sharp, or has little loss, is the plasmon at 8.57 eV.", "Up to 8 eV, the mean ε₂ of the transitions between bands has local peaks of 26 at 1.8 eV and 5.3 at 5.2 eV. For light polarised across c, the ε₂ of the transitions between bands is already over 1 at 0.3 eV, the lowest energy that is looked at, so no onset is given. A clear window, in which it stays under 1 just above the plasmon, is looked for only where the plasmon lies under 5 eV.", "Between 0.5 and 5 eV, a small sphere of it in water absorbs with its most prominent peak at 3.92 eV, where its cross-section for each volume is 99 μm² per μm³ and ε is −3.0 + 3.6i for the polarisation that absorbs most. The sphere's plasmon needs ε₁ near −3.5 and a small ε₂.", "From 0.88 eV to 1.57 eV, ε₁ is negative for one polarisation and positive for another, and that is the widest of several such stretches. But to count as hyperbolic it has to be larger in size than ε₂ in both, and no such range is 0.05 eV wide. Within that stretch it comes nearest at 1.04 eV, where ε is −13 + 18i across c and 9.0 + 13i along c.", "The remaining notes are on the crystal's structure and ground state.", "The crystal lies 24 meV per atom above another structure of this formula, one built by analogy with a form of BaPt₂Ga₂, in space group C2/c."]}, "run_times": {"this_property": ["r²SCAN single point with independent-particle optics (5 atoms, 512 k-points, 68 bands, k·p interpolation between the k-points): 61 s on 4 vCPUs (Intel Xeon)."]}}